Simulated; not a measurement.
{"formula": "Hf2Se", "space_group": "P6_3/mmc", "property": "electron–phonon coupling and superconductivity", "method": {"name": "Harmonic phonons and their coupling to the electrons by linear response in PBEsol, with spin–orbit coupling, and then the isotropic Eliashberg equations, with an assumed μ* of 0.13, the conventional value (arXiv:cond-mat/9604124), which we take at the phonons' root mean square energy", "program": "dft", "known_error": "In our tests on 11 heavy superconductors it gave 0.4 to 3.4 times the measured transition temperatures, and typically 0.8 times."}, "notes": ["The mesh of phonons stands for a supercell 12 Å wide. The electrons' smearing of 0.4 eV, with which the phonons were calculated, can hide a weak charge-density wave. For the sums over the Fermi surface, the phonons and their coupling were interpolated onto a much denser mesh.", "With an eighth of the points on the mesh for the Fermi surface, λ comes out within 1%. The full mesh's density of states is within 3% of the converged one. The phonons' own mesh wasn't refined. At q = (0, 0, 0.5) and q = (0.5, 0, 0.5) in the reciprocal axes of the cell that is given, where a distortion would double the primitive cell, the phonons are merely interpolated, so an instability there could be missed.", "A transition temperature of zero means that none was found down to 0.1 K.", "It's in PBEsol since we don't run r²SCAN's linear response with spin–orbit coupling."], "caution": "Some of these results are doubtful; see the notes after them.", "structure": {"cell": {"a": 3.444, "c": 12.197}, "sites": [["Hf", "4f", "1/3", "2/3", 0.094], ["Se", "2b", 0, 0, 0.25]], "relaxed_in": "r²SCAN", "starting_structure": "a calculated one from the Materials Project"}, "values": {"electron_phonon_coupling_lambda": 0.24, "lambda_by_the_element_that_moves": {"Hf": 0.19, "Se": 0.04}, "three_lowest_branches_share_of_lambda_percent": 42, "most_strongly_coupled_share_of_the_zone_that_gives_half_of_lambda_percent": 36, "superconducting_temperature_K": 0.0, "superconducting_temperature_at_other_mu_star_K": {"0.10": 0, "0.16": 0}, "superconducting_temperature_anisotropic_K": 0.0, "sommerfeld_coefficient_with_phonon_enhancement_mJ_per_K2_per_mol_of_formula_units": 3.3, "states_of_both_spins_at_fermi_level_per_eV_per_atom": 0.38, "plasma_energy_eV": 2.3, "root_mean_square_fermi_speed_1e6_m_per_s": 0.33, "coupling_weighted_logarithmic_mean_phonon_energy_meV": 12, "coupling_weighted_root_mean_square_phonon_energy_meV": 14, "lambda_times_mean_square_phonon_energy_meV2": 48, "phonon_energy_below_which_half_of_lambda_lies_meV": 12, "highest_phonon_energy_meV": 28}, "ground_state": {"method": "r²SCAN", "program": "dft", "energy_above_hull_meV_per_atom": 0, "magnetic_order": "none"}, "notes_on_the_results": {"notes": ["The values aren't for the structure given, but for the one to which it relaxes again in PBEsol without spin–orbit coupling, where its volume is 2.8% smaller."]}, "run_times": {"this_property": ["PBEsol single point, 2 runs (6 atoms): 3 s (98 k-points) and 9 s (900 k-points) on 4 vCPUs (AMD EPYC 9R45).", "PBEsol relaxation (6 atoms, 363 k-points, 6 steps): 12 s on 4 vCPUs (Intel Xeon Platinum 8488C).", "PBEsol+SOC DFPT electron–phonon coupling with its ground state, Boltzmann resistivity and Eliashberg equations (6 atoms, 432 k-points, 16-point q-mesh, 8,192-point fine k- and q-mesh): 18 min on 60 vCPUs (Intel Xeon).", "Together these used 18 vCPU-hours."]}}